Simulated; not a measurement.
{"formula": "CaEuAu2In4", "space_group": "Amm2", "property": "Mössbauer parameters", "of": {"nucleus": "197Au"}, "method": {"name": "r²SCAN", "program": "dft", "known_error": "Those of linear gold(I) were 11 to 38% too small, and those of square-planar gold(III) up to 1.9 mm/s off, most of all where the measured one is near zero. These runs use the DFT code's usual PAW data, as the ground state did."}, "notes": ["The hyperfine field rests on the calculated magnetic order, leaves out its orbital and dipolar parts, which can be as large, and isn't given as a value. It has hardly been tested at this nucleus, and may be several times off.", "Spin–orbit coupling is left out, which can move the gradients at and beside Eu, Au and In. In our tests it moved some heavy elements' by next to nothing, and Bi's in Bi₂Se₃ by over half.", "The gradients are those of the magnetic state, whose order, uneven filling of the orbitals or slight distortion can give a site a gradient or an asymmetry that the structure's symmetry forbids.", "The line was fitted to shifts from −1.47 to +2.45 mm/s, so one outside that range may be further off.", "The remaining notes are on the crystal's structure and ground state.", "r²SCAN puts Eu's filled 4f levels too high, which narrows the gap of a compound of divalent Eu or closes it, and its volume can be 5% too small.", "r²SCAN can choose the wrong magnetic order in a metal."], "caution": "Some of these results are doubtful; see the notes after them.", "values": {"sites": {"Au1": {"isomer_shift_mm_per_s": null, "quadrupole_splitting_mm_per_s": -0.64, "Vzz_1e21_V_per_m2": -5.59, "asymmetry": 0.73, "Vzz_axis": "along b", "contact_hyperfine_field_T": null}, "Au2": {"isomer_shift_mm_per_s": null, "quadrupole_splitting_mm_per_s": 0.7, "Vzz_1e21_V_per_m2": 6.02, "asymmetry": 0.77, "Vzz_axis": "along a", "contact_hyperfine_field_T": null}}}, "structure": {"cell": {"a": 7.574, "b": 4.62, "c": 11.016}, "sites": [["Ca", "2a", 0, 0, 0], ["Eu", "2b", 0.5, 0, 0.151], ["Au", "2a", 0, 0, 0.2857], ["Au", "2b", 0.5, 0, 0.8645], ["In", "4c", 0.1975, 0, 0.7118], ["In", "4c", 0.2998, 0, 0.4406]], "relaxed_in": "r²SCAN", "starting_structure": "a calculated one from the Open Quantum Materials Database"}, "ground_state": {"method": "r²SCAN", "program": "dft", "energy_above_hull_meV_per_atom": 1, "magnetic_order": "antiferromagnetic", "kind_of_order_is_decided_in_this_method": false}, "notes_on_the_results": {"notes": ["The parameters are for atoms at rest. Velocities are for the γ ray of 77.3 keV. The splitting has the sign of eQVzz, for the ground level's tabulated quadrupole moment Q of +547 mb (Stone, IAEA, INDC(NDS)-0833, 2021). A site's number counts its element's sites in the structure's order.", "At Au1 the isomer shift comes out as +3.23 mm/s.", "At Au1 the calculation gives a contact hyperfine field of zero.", "At Au2 the isomer shift comes out as +3.58 mm/s.", "At Au2, a coarser mesh of k-points changes the quadrupole splitting by 0.03 mm/s.", "At Au2 the calculation gives a contact hyperfine field of size 5.2 T.", "By Löwdin's projections in the DFT code, Au1's d orbitals hold 9.60 electrons, and dxy + dx²−y² − (dxz + dyz)/2 − dz² is 0.00, with z along the axis of Vzz; Au2's d orbitals hold 9.58 electrons, and dxy + dx²−y² − (dxz + dyz)/2 − dz² is +0.01, with z along the axis of Vzz. These counts move charge from anions to cations, so they compare only between sites with like neighbours, and to about 0.03 electron. A positive imbalance makes Vzz more positive, but uneven p orbitals, which aren't counted, often outweigh it.", "The isomer shift is against a source in Pt, from the density at the nucleus by a straight line that is fitted to the measured shifts of 12 sites. It misses those by nearly a fifth of their range, so the shift isn't given as a value.", "The remaining notes are on the crystal's structure and ground state.", "The magnetic order is undecided, since the lowest states are too close to rank with confidence.", "Spin–orbit coupling takes the ground state's density of states at the Fermi level from 0.37 to 0.47 per eV per atom."]}, "run_times": {"this_property": ["r²SCAN single point with electric field gradients (16 atoms, 539 k-points, spin-polarised): 8.0 min on 16 vCPUs (Intel Xeon).", "r²SCAN single point with electric field gradients on a coarser k-mesh as a check (16 atoms, 275 k-points, spin-polarised): 5.6 min on 16 vCPUs (Intel Xeon).", "r²SCAN single point (16 atoms, 288 k-points, spin-polarised): 2.0 min on 16 vCPUs (AMD EPYC).", "Together these used 4.2 vCPU-hours."]}}